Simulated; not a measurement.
{"formula": "Tm", "space_group": "P6_3/mmc", "property": "sound speeds, the Debye temperature, and rough estimates of the thermal conductivity", "method": {"name": "Christoffel's equation for sound, starting from the crystal as relaxed in r²SCAN+D4", "program": "dft", "run_in": "r²SCAN+D4", "by_quantity": ["Debye temperature, longitudinal speed of sound, transverse speed of sound: r²SCAN+D4, from the elastic constants"], "in_general": "The elastic constants, from strained cells in the ground state's own method, give the speeds and the Debye temperature. Cahill's model gives the conductivity of a glass, and Slack's formula a rough one for the crystal, with no scattering calculated and the anharmonicity guessed from Poisson's ratio. In our test on 51 measured crystals, with r²SCAN's elastic constants, Slack's was typically off by a factor of 2.6, either way. The ground state's own program gives the stresses. Our own scripts fit the elastic constants to them, and apply the published formulas.", "caveats": ["Our PAW files hold the 4f electrons of Tm in the core, as those of a trivalent ion, so its 4f moments and levels are left out unless a method treats that shell by name."]}, "values": {"longitudinal_sound_speed_of_a_polycrystal_in_km/s": 3.13, "shear_sound_speed_of_a_polycrystal_in_km/s": 1.9, "Debye_mean_of_the_sound_speeds_in_km/s": 2.1, "highest_sound_speed_in_any_direction_in_km/s": 3.19, "lowest_sound_speed_in_any_direction_in_km/s": 1.83, "acoustic_impedance_of_a_polycrystal_in_MRayl": 29.0, "Debye_temperature_from_the_elastic_constants_in_K": 200, "least_lattice_thermal_conductivity_at_300_K_by_Cahill's_model_in_W/(m_K)": 0.39, "lattice_thermal_conductivity_at_300_K_by_Slack's_formula_in_W/(m_K)": null}, "structure": {"cell": {"a": 3.52, "c": 5.649}, "sites": [["Tm", "2c", "1/3", "2/3", 0.25]], "relaxed_in": "r²SCAN+D4", "starting_structure": "a measured one from the Crystallography Open Database"}, "notes_on_the_results": {"notes": ["Sound, from the elastic constants by the DFT code's r²SCAN+D4: in a polycrystal 3.13 km/s lengthwise and 1.90 in shear, from a bulk modulus of 46.0 GPa, a shear modulus of 33.4 GPa and a density of 9.26 g/cm³. Its acoustic impedance is 29.0 MRayl.", "The three waves' speeds in km/s are 3.19, 1.90 and 1.83 along a; 3.12, 1.90 and 1.90 along c. Over all directions they range from 1.83 to 3.19.", "Debye temperature: 200 K, from a mean speed of 2.10 km/s, which is over the single crystal's directions and weights the slowest waves most.", "Cahill's model gives 0.39 W/(m K) at 300 K for the conductivity that its lattice would have as a glass, which is roughly the least that it could have.", "In r²SCAN+D4 it is a metal, whose electrons carry and scatter heat, so Slack's estimate is left out.", "A scan of these strained cells with the program dftd4 found no sharp step in D4."]}, "run_times": {"this_calculation": ["r²SCAN+D4 relaxation in a fixed cell for the elastic constants, 5 runs (2 atoms, 7,935 k-points, spin-polarised): from 11 s (1 step) to 3.4 min (3 steps) on 16 vCPUs, summing to 5.5 min.", "dftd4, D4 dispersion coefficients under strain (2 atoms): 1 s on 4 vCPUs (AMD EPYC).", "Together these used 88 vCPU-minutes."]}}